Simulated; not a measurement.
{"formula": "Pd6Cu2Sb", "space_group": "C2/m", "property": "Mössbauer parameters", "of": {"nucleus": "121Sb"}, "method": {"name": "r²SCAN", "program": "dft", "known_error": "In our tests its isomer shifts missed 16 measured ones by 0.5 mm/s on average, and its quadrupole couplings missed 83 measured ones of various elements, three of them Sb's, by 10% in the median."}, "notes": ["The parameters are for atoms at rest. Velocities are for the γ ray of 37.13 keV. The coupling is eQVzz, for the ground level's tabulated quadrupole moment Q of −543 mb (Stone, IAEA, INDC(NDS)-0833, 2021).", "The isomer shift is against InSb, from the density at the nucleus by a straight line that is fitted to the measured shifts of 16 sites. In our tests that line put InSb itself at +0.47 mm/s, and not at zero. How well it ranks similar crystals hasn't been tested.", "Spin–orbit coupling is left out, which can move the gradients at and beside Sb. In our tests it moved some heavy elements' by next to nothing, and Bi's in Bi₂Se₃ by over half."], "structure": {"cell": {"a": 7.438, "b": 4.516, "c": 8.008, "beta": 94.51}, "sites": [["Pd", "4i", 0.0028, 0, 0.3243], ["Pd", "4i", 0.3307, 0, 0.8963], ["Pd", "4i", 0.3323, 0, 0.5513], ["Cu", "4i", 0.3392, 0, 0.239], ["Sb", "2a", 0, 0, 0]], "relaxed_in": "r²SCAN", "starting_structure": "a calculated one from the Alexandria database"}, "values": {"sites": {"Sb": {"isomer_shift_mm_per_s": 2.08, "quadrupole_coupling_mm_per_s": 2.09, "Vzz_1e21_V_per_m2": -4.77, "asymmetry": 0.08, "Vzz_axis": "at 16° to its shortest bond (to Pd)"}}}, "ground_state": {"method": "r²SCAN", "program": "dft", "energy_above_hull_meV_per_atom": 67, "magnetic_order": "none"}, "notes_on_the_results": {"notes": ["By Löwdin's projections, Sb's valence shell holds 1.52 s and 3.33 p electrons, of which the p orbital along the axis of Vzz holds 1.10 electrons, and the two across it 1.11 each on average. These counts move charge from anions to cations, so they compare only between sites with like neighbours, and to about 0.03 electron. In our tests an imbalance of under 0.2 electron followed the gradient poorly. In a few test crystals an s electron was worth about −19 mm/s of shift, and a p electron +1."]}, "run_times": {"this_property": ["r²SCAN single point with electric field gradients, 2 runs (9 atoms): 26 s (1,440 k-points) and 53 s (2,904 k-points) on 16 vCPUs (AMD EPYC).", "r²SCAN single point (9 atoms, 720 k-points): 25 s on 16 vCPUs (AMD EPYC).", "Together these used 28 vCPU-minutes."]}}